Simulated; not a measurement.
{"material": "Co(0001) on Y₂SiO₅(−111) (X2 oxyorthosilicate structure)", "family": "metal films on oxides and halides", "design": {"metal": "Co(0001)", "substrate": "Y2SiO5(-111)"}, "interface": "Co(0001) on Y₂SiO₅(−111) (X2 oxyorthosilicate structure)", "metal_structure": "hcp", "model": "A clean film on a clean face, at 0 K. It is strained to a common cell with at least six of its atoms to a layer, and never to a smaller one or a multiple of that, even where the two lattices match, so it usually meets the face at many different sites. The work of adhesion is the work to part them, or twice the metal's surface energy if that is less. The contact angle follows from it by the Young–Dupré equation.", "method": "r²SCAN+rVV10 with PAW at 450 eV, in the DFT code. The learned potential PET-MAD searched for the face's reconstruction and the film's placing, and DFT relaxed the lowest that it found, with the ceramic's lower half held and the film's outer layers rigid. There is no dipole correction. Each material's crystal and surface energy, and an insulator's band edges, were calculated once beforehand, and aren't among this design's timed runs.", "check_against_measurements": {"summary": "The work of adhesion was compared with published wetting, mostly read at second hand (Harding 1970, Ogino 1973, Li 1992, Gladkikh 2015, and others). Nearly all is of liquid drops, whose works were divided by 0.78, the median ratio of the liquids' measured tensions to the calculated surface energies. On 46 pairs, changes were 0.73 J/m² off, against 0.84 for predicting none, but changes of substrate alone were no better than predicting none, and Fe, Co and Ni on silica came out about 1 J/m² too low. So the least change is supported only for a change of metal. A single contact angle, fitted to all pairs, does better, at 0.60. Pairs that reacted in the laboratory were left out, though some are allowed here, such as Ti on MgO. The angle was not scored, and the height and the barrier are unchecked. Three pairs that were found later, on Y₂O₃ and BaTiO₃, were missed by 0.4 to 0.6 J/m², and leave those figures nearly as they are. Only 16 of the listed crystals were compared, so the rest are unchecked, as are films of Sb, Bi and compounds.", "properties": {"work of adhesion": {"bar": "missed, with an error in a change of 0.73 J/m² where at most 0.45 was allowed, and 73% of signs right where 80% were needed", "least_change_taken_as_resolved": "0.8 J/m²"}}, "failed": {"a work of adhesion's change between two substrates": "an error in a change of 0.68 J/m², against a bar of 0.45 and 0.60 for predicting no change"}}, "known_limit": "The work to part is the strained film's, while the metal's surface energy is the unstrained one. The contact angle, the cap on the work of adhesion and any interface energy therefore mix the two, and may be biased where the strain changes the film's area by over 5%, as it does in this cell. The size of that bias wasn't calculated.", "warnings": ["The pair was screened for reactions by a potential with no spin, which can miss this metal's.", "To fit the cell, the film is strained by over 7% in one direction, far more than a thick film would hold. The work to part is that strained film's, while the metal's surface energy, which sets the contact angle and caps the work of adhesion, is the unstrained one."], "work_of_adhesion_J_per_m2": 1.21, "work_to_part_J_per_m2": 1.21, "work_to_part_before_sides_relax_J_per_m2": 1.77, "work_to_part_by_PET_MAD_J_per_m2": 1.15, "contact_angle_degrees": 122, "metal_surface_energy_J_per_m2": 2.55, "ceramic_surface_energy_mean_of_both_faces_J_per_m2": 1.4, "first_layer_above_highest_ceramic_atom_angstrom": 1.83, "first_layer_to_nearest_ceramic_atom": {"Co–O": {"least_angstrom": 1.9, "mean_angstrom": 3.03}, "Co–Y": {"least_angstrom": 2.76, "mean_angstrom": 3.56}, "Co–Si": {"least_angstrom": 2.86, "mean_angstrom": 4.43}}, "in_the_top_angstrom_of_a_cell_of_the_bare_face": "4 O and 2 Y", "area_angstrom2": 75.7, "film_principal_strains": [-0.0319, -0.0706], "angle_as_laid_between_film_shortest_in_plane_bond_and_face_shortest_repeat_degrees": 30.8, "k_mesh": [3, 3, 1], "electron_barrier_with_HSE06_edges_eV": 3.03, "ceramic_HSE06_gap_on_its_mesh_eV": 6.59, "barrier_range_over_the_middle_atoms_eV": 0.64, "barrier_definition": "The bulk's HSE06 conduction edge, lined up on the electrostatic potential at the slab's middle atoms, less the slab's r²SCAN+rVV10 Fermi level. The range is the span of those atoms' line-ups. That span is between single sites of a thin, relaxed slab, and isn't the mean's error. In 173 test designs the innermost atoms alone moved the mean by at most about 0.25 eV.", "bulk_HSE06_and_r2SCAN_edges_seconds_on_16_CPUs": 223, "crystals": ["Y₂SiO₅ is indexed in C2/c, with a = 14.403 Å, b = 6.693 Å, c = 10.373 Å, β = 122.2°, as DFT relaxed it. It started from the Crystallography Open Database's entry 1542007, which PET-MAD relaxed first."], "structure_relaxed_by_PET_MAD": {"cell_angstrom": [[0.085, 7.94, 0.0], [-9.538, 0.0, 0.0], [0.0, 0.0, 29.523]], "elements": ["O", "O", "Y", "O", "O", "Y", "O", "Si", "O", "Y", "Y", "O", "O", "O", "Si", "O", "O", "Si", "O", "O", "O", "Y", "Y", "O", "Si", "O", "Y", "O", "O", "Y", "O", "O", "O", "O", "Y", "O", "O", "Y", "O", "Si", "O", "Y", "Y", "O", "O", "O", "Si", "O", "O", "Si", "O", "O", "O", "Y", "Y", "O", "Si", "O", "Y", "O", "O", "Y", "O", "O", "Co", "Co", "Co", "Co", "Co", "Co", "Co", "Co", "Co", "Co", "Co", "Co", "Co", "Co", "Co", "Co", "Co", "Co", "Co", "Co", "Co", "Co", "Co", "Co", "Co", "Co", "Co", "Co", "Co", "Co", "Co", "Co", "Co", "Co", "Co", "Co", "Co", "Co", "Co", "Co", "Co", "Co", "Co", "Co", "Co", "Co", "Co", "Co", "Co", "Co", "Co", "Co", "Co", "Co", "Co", "Co", "Co", "Co", "Co", "Co", "Co", "Co", "Co", "Co"], "positions_angstrom": [[-7.999, 5.93, 5.5], [-3.49, 0.671, 5.676], [-0.515, 5.414, 5.823], [-5.55, 6.91, 6.27], [-6.074, 1.439, 6.547], [-7.879, 0.114, 6.346], [-2.186, 4.026, 6.318], [-4.835, 0.364, 6.511], [-0.557, 7.296, 6.732], [-6.557, 5.156, 7.059], [-1.949, 1.122, 7.151], [-9.173, 1.95, 7.126], [-9.205, 4.611, 7.642], [-4.619, 4.204, 7.642], [-2.986, 4.218, 7.715], [-4.214, 0.438, 8.06], [-7.638, 6.921, 8.176], [-8.74, 3.122, 8.179], [-7.147, 3.366, 8.405], [-2.71, 2.829, 8.592], [-2.463, 5.534, 8.537], [-0.366, 6.321, 9.042], [-5.153, 2.339, 9.008], [-1.608, 0.215, 9.237], [-7.025, 7.272, 9.664], [-9.395, 2.911, 9.652], [-3.55, 7.168, 9.814], [-5.685, 6.387, 9.869], [-6.86, 0.904, 9.85], [-1.734, 2.018, 10.497], [-8.217, 6.623, 10.564], [-3.86, 1.212, 10.728], [-5.641, 3.347, 10.955], [-1.249, 5.785, 11.155], [-7.754, 2.473, 11.131], [-2.617, 3.589, 11.908], [-3.792, 6.012, 11.814], [-5.93, 5.291, 11.871], [-0.087, 1.407, 11.988], [-2.44, 5.177, 12.108], [-7.914, 4.251, 12.416], [-4.312, 2.205, 12.669], [-9.114, 6.061, 12.675], [-7.016, 6.927, 13.332], [-6.668, 1.679, 12.946], [-2.362, 1.094, 13.326], [-0.752, 1.27, 13.465], [-1.923, 5.549, 13.637], [-5.368, 4.143, 13.698], [-6.445, 0.366, 13.913], [-4.832, 0.314, 14.053], [-0.277, 7.761, 14.12], [-0.238, 2.482, 14.416], [-7.579, 3.249, 14.53], [-2.864, 7.347, 14.828], [-8.836, 5.084, 14.826], [-4.643, 4.182, 15.174], [-7.254, 0.834, 15.24], [-1.329, 4.157, 15.428], [-3.337, 3.26, 14.984], [-4.265, 5.683, 15.706], [-8.51, 7.056, 15.742], [-5.892, 3.542, 16.026], [-1.434, 6.377, 16.369], [-6.926, 9.468, 18.026], [-5.746, 7.515, 18.081], [-9.319, 9.488, 18.043], [-8.113, 7.516, 18.257], [-6.949, 5.534, 18.095], [-5.717, 11.483, 17.893], [-11.679, 9.508, 18.035], [-10.512, 7.511, 17.837], [-9.294, 5.515, 18.176], [-8.108, 11.471, 18.067], [-14.046, 9.504, 18.07], [-12.922, 7.556, 18.098], [-11.673, 5.544, 17.95], [-10.444, 11.471, 18.163], [-14.051, 5.592, 17.645], [-12.818, 11.495, 18.069], [-8.104, 10.107, 19.98], [-6.909, 8.149, 20.073], [-10.5, 10.117, 20.043], [-9.361, 8.139, 20.024], [-8.136, 6.138, 20.077], [-6.877, 12.098, 19.997], [-12.879, 10.129, 20.016], [-11.702, 8.134, 19.991], [-10.548, 6.153, 20.032], [-9.268, 12.094, 20.069], [-5.726, 10.135, 19.971], [-14.08, 8.141, 20.033], [-12.932, 6.136, 19.951], [-11.686, 12.123, 20.006], [-5.742, 6.148, 19.987], [-14.061, 12.118, 19.941], [-6.914, 9.483, 22.02], [-5.743, 7.498, 22.02], [-9.298, 9.483, 22.02], [-8.128, 7.498, 22.02], [-6.957, 5.513, 22.02], [-5.701, 11.468, 22.02], [-11.683, 9.483, 22.02], [-10.512, 7.498, 22.02], [-9.341, 5.513, 22.02], [-8.085, 11.468, 22.02], [-14.067, 9.483, 22.02], [-12.896, 7.498, 22.02], [-11.725, 5.513, 22.02], [-10.47, 11.468, 22.02], [-14.11, 5.513, 22.02], [-12.854, 11.468, 22.02], [-8.099, 10.144, 24.023], [-6.928, 8.159, 24.023], [-10.484, 10.144, 24.023], [-9.313, 8.159, 24.023], [-8.142, 6.174, 24.023], [-6.886, 12.13, 24.023], [-12.868, 10.144, 24.023], [-11.697, 8.159, 24.023], [-10.526, 6.174, 24.023], [-9.27, 12.13, 24.023], [-5.715, 10.144, 24.023], [-14.082, 8.159, 24.023], [-12.91, 6.174, 24.023], [-11.655, 12.13, 24.023], [-5.757, 6.174, 24.023], [-14.039, 12.13, 24.023]]}, "structure_relaxed_by_DFT": {"cell_angstrom": [[0.085, 7.94, 0.0], [-9.538, 0.0, 0.0], [0.0, 0.0, 29.523]], "elements": ["O", "O", "Y", "O", "O", "Y", "O", "Si", "O", "Y", "Y", "O", "O", "O", "Si", "O", "O", "Si", "O", "O", "O", "Y", "Y", "O", "Si", "O", "Y", "O", "O", "Y", "O", "O", "O", "O", "Y", "O", "O", "Y", "O", "Si", "O", "Y", "Y", "O", "O", "O", "Si", "O", "O", "Si", "O", "O", "O", "Y", "Y", "O", "Si", "O", "Y", "O", "O", "Y", "O", "O", "Co", "Co", "Co", "Co", "Co", "Co", "Co", "Co", "Co", "Co", "Co", "Co", "Co", "Co", "Co", "Co", "Co", "Co", "Co", "Co", "Co", "Co", "Co", "Co", "Co", "Co", "Co", "Co", "Co", "Co", "Co", "Co", "Co", "Co", "Co", "Co", "Co", "Co", "Co", "Co", "Co", "Co", "Co", "Co", "Co", "Co", "Co", "Co", "Co", "Co", "Co", "Co", "Co", "Co", "Co", "Co", "Co", "Co", "Co", "Co", "Co", "Co", "Co", "Co"], "positions_angstrom": [[-7.999, 5.93, 5.5], [-3.49, 0.671, 5.676], [-0.515, 5.414, 5.823], [-5.55, 6.91, 6.27], [-6.074, 1.439, 6.547], [-7.879, 0.114, 6.346], [-2.186, 4.026, 6.318], [-4.835, 0.364, 6.511], [-0.557, 7.296, 6.732], [-6.557, 5.156, 7.059], [-1.949, 1.122, 7.151], [-9.173, 1.95, 7.126], [-9.205, 4.611, 7.642], [-4.619, 4.204, 7.642], [-2.986, 4.218, 7.715], [-4.214, 0.438, 8.06], [-7.638, 6.921, 8.176], [-8.74, 3.122, 8.179], [-7.147, 3.366, 8.405], [-2.71, 2.829, 8.592], [-2.463, 5.534, 8.537], [-0.366, 6.321, 9.042], [-5.153, 2.339, 9.008], [-1.608, 0.215, 9.237], [-7.025, 7.272, 9.664], [-9.395, 2.911, 9.652], [-3.55, 7.168, 9.814], [-5.685, 6.387, 9.869], [-6.86, 0.904, 9.85], [-1.734, 2.018, 10.497], [-8.217, 6.623, 10.564], [-3.86, 1.212, 10.728], [-5.647, 3.335, 10.934], [-1.22, 5.773, 11.147], [-7.748, 2.471, 11.134], [-2.616, 3.584, 11.889], [-3.764, 6.013, 11.811], [-5.912, 5.284, 11.851], [-0.077, 1.428, 11.999], [-2.413, 5.168, 12.095], [-7.905, 4.247, 12.425], [-4.31, 2.185, 12.66], [-9.082, 6.069, 12.678], [-6.972, 6.905, 13.254], [-6.667, 1.665, 12.951], [-2.348, 1.1, 13.316], [-0.74, 1.284, 13.474], [-1.875, 5.53, 13.622], [-5.336, 4.097, 13.623], [-6.438, 0.331, 13.9], [-4.815, 0.301, 14.032], [-0.278, 7.765, 14.129], [-0.236, 2.498, 14.435], [-7.568, 3.248, 14.499], [-2.809, 7.333, 14.764], [-8.801, 5.1, 14.859], [-4.613, 4.175, 15.086], [-7.275, 0.744, 15.227], [-1.321, 4.187, 15.446], [-3.299, 3.264, 14.964], [-4.243, 5.702, 15.551], [-8.574, 7.053, 15.801], [-5.871, 3.593, 15.963], [-1.338, 6.374, 16.394], [-7.121, 9.609, 18.314], [-5.936, 7.619, 18.305], [-9.502, 9.611, 18.205], [-8.302, 7.622, 18.489], [-7.049, 5.614, 18.39], [-5.897, 11.593, 17.856], [-11.921, 9.649, 18.298], [-10.728, 7.674, 18.022], [-9.493, 5.631, 18.281], [-8.292, 11.605, 18.346], [-14.258, 9.646, 18.389], [-13.14, 7.62, 18.338], [-11.887, 5.655, 18.114], [-10.678, 11.589, 18.403], [-14.248, 5.77, 17.458], [-13.093, 11.725, 18.381], [-8.325, 10.185, 20.326], [-7.127, 8.218, 20.417], [-10.698, 10.198, 20.314], [-9.563, 8.212, 20.315], [-8.359, 6.211, 20.387], [-7.089, 12.165, 20.327], [-13.073, 10.214, 20.379], [-11.908, 8.208, 20.287], [-10.756, 6.232, 20.218], [-9.482, 12.19, 20.372], [-5.937, 10.212, 20.303], [-14.284, 8.224, 20.38], [-13.145, 6.199, 20.21], [-11.876, 12.206, 20.383], [-5.94, 6.24, 20.325], [-14.309, 12.192, 20.273], [-7.117, 9.612, 22.44], [-5.946, 7.627, 22.44], [-9.501, 9.612, 22.44], [-8.33, 7.627, 22.44], [-7.159, 5.642, 22.44], [-5.903, 11.597, 22.44], [-11.885, 9.612, 22.44], [-10.714, 7.627, 22.44], [-9.543, 5.642, 22.44], [-8.288, 11.597, 22.44], [-14.27, 9.612, 22.44], [-13.099, 7.627, 22.44], [-11.928, 5.642, 22.44], [-10.672, 11.597, 22.44], [-14.312, 5.642, 22.44], [-13.056, 11.597, 22.44], [-8.302, 10.274, 24.444], [-7.131, 8.289, 24.444], [-10.686, 10.274, 24.444], [-9.515, 8.289, 24.444], [-8.344, 6.304, 24.444], [-7.088, 12.259, 24.444], [-13.07, 10.274, 24.444], [-11.9, 8.289, 24.444], [-10.728, 6.304, 24.444], [-9.473, 12.259, 24.444], [-5.917, 10.274, 24.444], [-14.284, 8.289, 24.444], [-13.113, 6.304, 24.444], [-11.857, 12.259, 24.444], [-5.96, 6.304, 24.444], [-14.241, 12.259, 24.444]]}, "notes_on_the_results": {"warnings": ["The ceramic's highest atom, from which the height is taken, is one O that stands 0.22 Å higher than the top of the bare face. It needn't have risen alone."]}, "run_times": ["search of a film's placings with PET-MAD (128 atoms): 126 s on 16 vCPUs (AMD EPYC).", "r²SCAN+rVV10 relaxation of a slab (128 atoms): 817 s on 60 vCPUs (AMD EPYC).", "r²SCAN+rVV10 relaxation of a slab, 4 runs (64 atoms): 88 to 2,652 s each on 16 vCPUs (AMD EPYC, Intel Xeon).", "r²SCAN+rVV10 levels of a slab (128 atoms): 168 s on 60 vCPUs (Intel Xeon)."]}